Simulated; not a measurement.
{"material": "amorphous As₁₇Se₅₈Te₁₃S₁₂", "family": "infrared chalcogenide glasses", "design": {"base": "Se", "second": "S", "second_percent": 12, "third": "Te", "third_percent": 13, "fourth": "As", "fourth_percent": 17}, "nominal_atomic_percent": {"As": 17.0, "S": 12.0, "Se": 58.0, "Te": 13.0}, "method": "One cell of this glass, which learned potentials quenched from the melt and DFT then relaxed. One cell's values scatter about the glass's. The melts were cooled under a load, which was chosen to bring six trial glasses near their measured densities. So fast a quench leaves more disorder than a real glass has, and the composition may really crystallise or unmix. VASP then calculated the cells in r²SCAN+rVV10 at one k-point, without spin. A cell counts as relaxed if no force is over 0.15 eV/Å. A learned potential proposes how the ions follow a strain or a field, and directions in which it slides are pinned. That can leave one cell's modulus a fifth too high. The moduli are Voigt's averages, an upper bound. Neighbours are counted within 0.4 Å of the sum of their covalent radii but not across four-membered rings, and their means are over the atoms. The mean bond length averages each kind of bond's median. The formation energy is from the elements' crystals and molecules, whose runs had their own cutoff and k-meshes, with no correction. The electrons' responses are plain r²SCAN's. The spectrum is of independent electrons on a finer mesh, with the empty bands raised by HSE06's shift. Tauc's line is fitted where α is 100,000 to 400,000 per cm. The index is at 1550 nm, from that spectrum alone. The index leaves out the defects' absorption, below the Tauc gap or under 0.25 eV in r²SCAN. A nearly gapless cell's index can be a fifth from the others'.", "check_against_measurements": {"summary": "Against measurements on chalcogenide films and glasses, this method's mean error, and its root-mean-square error in a change, were: density 3% low and 4% (32 cases, and 1 with no value); Young's modulus 14% low and 20% (32 cases); index 7% high and 11% (18 cases); dielectric constant κ 4% high and 24% (8 cases, and 2 with no value); Tauc gap 22% low and 29% (27 cases). Over amorphous materials of all sorts, they were 1% high and 2% for 50 bond lengths, and 1% high and 13% for 53 coordination numbers. Between like materials the Tauc gap did no better than predicting no change. There were too few cases to judge dielectric constant κ. No formation energy or thermal conductivity was compared.", "properties": {"density": {"bar": "met", "least_change_taken_as_resolved": "10%"}, "Young's modulus": {"bar": "missed, with an error in a change of 20%, against a bar of 13% and 44% for predicting no change", "least_change_taken_as_resolved": "22%"}, "refractive index": {"bar": "missed, with an error in a change of 11%, against a bar of 3.5% and 22% for predicting no change", "least_change_taken_as_resolved": "13%"}, "mean bond length": {"bar": "missed, with an error in a change of 2.7% among films, against a bar of 2% and 22% for predicting no change", "least_change_taken_as_resolved": "4%"}, "mean coordination number": {"bar": "missed, with an error in a change of 13% (15% among films), against a bar of 10% and 69% for predicting no change", "least_change_taken_as_resolved": "17%"}}, "failed": {"Tauc gap, between like materials": "an error in a change of 29%, against a bar of 9% and 24% for predicting no change"}}, "atoms_in_the_cell": {"As": 16, "S": 12, "Se": 57, "Te": 13}, "density_g_per_cm3": 4.38, "youngs_modulus_gpa": 13.903, "mean_coordination": 2.184, "mean_bond_length_angstrom": 2.421, "formation_energy_ev_per_atom": 0.052, "bulk_modulus_gpa": 11.823, "shear_modulus_gpa": 5.331, "failures": [], "structure_from_the_learned_potential": {"cubic_cell_side_angstrom": 14.396, "positions_angstrom": {"As": [[12.045, 11.453, 1.304], [1.629, 7.827, 1.432], [0.238, 7.341, 8.281], [3.427, 13.241, 3.212], [0.841, 13.45, 5.013], [2.906, 5.617, 4.32], [8.673, 9.797, 0.945], [11.805, 6.097, 0.154], [14.016, 10.354, 8.955], [5.504, 9.432, 7.972], [8.259, 13.752, 7.118], [8.779, 6.032, 12.975], [7.819, 1.527, 1.09], [5.402, 12.483, 9.692], [11.975, 2.856, 10.554], [4.311, 9.029, 0.122]], "S": [[0.9, 9.33, 7.394], [3.809, 7.814, 1.979], [8.43, 6.027, 5.456], [9.824, 3.609, 10.173], [11.046, 2.318, 5.157], [3.02, 1.022, 2.671], [3.681, 12.995, 14.123], [7.317, 11.271, 14.255], [0.387, 1.795, 0.23], [7.986, 3.801, 1.096], [9.692, 1.026, 14.314], [4.233, 1.391, 11.251]], "Se": [[8.51, 0.364, 10.525], [1.345, 12.477, 2.239], [4.171, 2.053, 4.21], [8.309, 8.19, 5.671], [14.233, 4.963, 12.404], [4.289, 8.477, 6.132], [10.86, 11.782, 9.823], [11.438, 11.93, 13.434], [12.773, 5.684, 3.812], [10.702, 13.946, 10.752], [2.428, 8.102, 13.402], [12.929, 12.73, 4.824], [1.428, 4.574, 5.933], [6.61, 0.925, 13.472], [0.937, 5.474, 1.056], [1.607, 14.377, 8.684], [4.484, 2.05, 13.376], [4.065, 3.281, 10.113], [0.543, 13.044, 12.006], [11.817, 3.512, 6.821], [10.686, 4.883, 3.046], [9.869, 11.256, 2.432], [4.962, 12.568, 1.508], [8.04, 0.216, 4.858], [14.086, 13.945, 9.909], [2.075, 11.55, 0.125], [1.763, 3.33, 9.569], [9.41, 11.693, 6.472], [1.318, 7.301, 4.209], [0.874, 9.764, 10.937], [2.535, 4.286, 2.26], [1.873, 12.654, 7.087], [11.213, 0.822, 1.542], [6.608, 10.622, 10.672], [10.578, 4.474, 13.266], [11.44, 12.131, 7.566], [8.797, 2.405, 5.125], [3.775, 10.865, 9.057], [10.05, 6.712, 1.698], [6.963, 9.116, 2.494], [11.415, 9.157, 4.766], [6.379, 5.232, 5.061], [12.562, 8.409, 8.998], [12.662, 1.96, 8.428], [0.366, 1.39, 5.245], [5.319, 7.485, 9.412], [1.472, 7.554, 10.327], [3.949, 6.022, 8.2], [6.035, 12.902, 7.304], [6.125, 7.76, 13.474], [9.556, 7.396, 11.108], [9.325, 6.378, 8.954], [12.942, 5.06, 10.409], [12.949, 9.24, 0.945], [4.264, 10.448, 4.841], [7.148, 4.511, 12.012], [8.873, 2.07, 8.935]], "Te": [[5.516, 4.19, 7.235], [5.12, 5.399, 13.283], [5.659, 4.293, 1.558], [12.175, 7.021, 5.919], [13.567, 10.349, 4.029], [12.926, 2.77, 1.416], [2.527, 2.31, 6.36], [11.907, 8.317, 13.108], [6.618, 11.077, 4.163], [0.922, 2.665, 12.129], [8.841, 8.786, 8.15], [13.181, 13.929, 13.625], [8.464, 11.589, 12.154]]}}, "structure_relaxed_by_dft": {"cubic_cell_side_angstrom": 14.319, "positions_angstrom": {"As": [[12.377, 11.051, 1.168], [1.905, 8.124, 1.408], [0.203, 7.199, 8.402], [3.431, 13.379, 3.133], [0.796, 13.51, 5.032], [2.882, 5.657, 4.168], [8.815, 9.823, 0.96], [11.663, 5.862, 0.171], [13.895, 10.282, 8.766], [5.423, 9.508, 8.06], [8.088, 13.566, 7.18], [8.729, 5.87, 12.901], [7.598, 1.371, 0.912], [5.245, 12.41, 9.939], [11.79, 2.784, 10.474], [4.678, 9.116, 0.14]], "S": [[0.946, 9.113, 7.416], [4.074, 7.83, 1.943], [8.453, 6.079, 5.627], [9.667, 3.522, 9.998], [10.766, 2.184, 5.116], [2.84, 1.218, 2.72], [3.65, 12.996, 13.915], [7.613, 11.54, 0.093], [0.333, 1.841, 0.343], [7.895, 3.643, 1.09], [9.512, 0.747, 14.134], [3.981, 1.383, 11.176]], "Se": [[8.529, 0.218, 10.522], [1.348, 12.647, 2.098], [4.06, 2.316, 4.167], [8.527, 8.245, 5.722], [14.073, 4.944, 12.37], [4.306, 8.531, 6.155], [10.805, 11.568, 9.752], [11.61, 11.546, 13.231], [12.71, 5.53, 3.703], [10.736, 13.756, 10.679], [2.762, 8.474, 13.24], [12.851, 12.688, 4.698], [1.396, 4.77, 5.877], [6.486, 1.113, 13.097], [0.956, 5.875, 0.927], [1.725, 14.237, 8.618], [4.311, 2.178, 13.269], [3.87, 3.254, 9.983], [0.684, 12.979, 11.882], [11.532, 3.442, 6.722], [10.555, 4.799, 3.096], [10.252, 11.074, 2.416], [4.962, 12.781, 1.377], [7.755, 0.096, 4.918], [14.095, 13.938, 9.846], [2.159, 11.487, 0.171], [1.635, 3.35, 9.337], [9.203, 11.514, 6.441], [1.451, 7.489, 4.021], [0.634, 9.808, 10.91], [2.409, 4.461, 2.033], [1.79, 12.508, 7.036], [10.966, 0.525, 1.481], [6.404, 10.52, 10.936], [10.472, 4.249, 13.164], [11.275, 11.975, 7.471], [8.504, 2.283, 5.135], [3.627, 10.824, 9.215], [9.881, 6.575, 1.691], [7.249, 9.001, 2.614], [11.628, 9.024, 4.734], [6.389, 5.456, 5.044], [12.402, 8.338, 8.829], [12.559, 1.995, 8.303], [0.266, 1.501, 5.438], [5.333, 7.481, 9.417], [1.331, 7.58, 10.489], [3.903, 6.091, 8.208], [5.846, 12.807, 7.54], [6.315, 7.71, 13.364], [9.595, 7.309, 11.105], [9.251, 6.357, 8.921], [12.803, 4.97, 10.358], [13.041, 8.756, 0.881], [4.282, 10.438, 4.77], [7.031, 4.538, 11.788], [8.778, 1.89, 8.84]], "Te": [[5.449, 4.301, 7.124], [5.078, 5.441, 13.162], [5.588, 4.197, 1.502], [12.338, 6.881, 5.864], [13.739, 10.351, 4.041], [12.606, 2.539, 1.412], [2.418, 2.508, 6.491], [11.952, 7.998, 12.932], [6.645, 11.027, 4.116], [0.776, 2.588, 12.318], [8.809, 8.82, 8.261], [13.123, 13.629, 13.446], [8.44, 11.451, 12.165]]}}, "run_times": ["melt and quench on a learned NEP in LAMMPS, and an anneal on PET-MAD-S 1.6, 6 runs (98 to 102 atoms): 1,184 to 1,648 s each on 4 vCPUs (AMD EPYC).", "r²SCAN+rVV10 relaxation in VASP, 6 runs (98 to 102 atoms): 674 to 1,996 s each on 16 vCPUs (AMD EPYC, Intel Xeon).", "r²SCAN response to a field in VASP (98 atoms): 2,174 s on 16 vCPUs (AMD EPYC).", "r²SCAN+rVV10 force constants in VASP (98 atoms): 869 s on 16 vCPUs (Intel Xeon).", "r²SCAN+rVV10 elastic constants in VASP, 6 runs (98 to 102 atoms): 1,030 to 1,951 s each on 16 vCPUs (AMD EPYC, Intel Xeon).", "HSE06 levels in VASP, 4 runs (98 to 102 atoms): 215 to 310 s each on 16 vCPUs (AMD EPYC, Intel Xeon).", "r²SCAN optical spectrum in VASP, 4 runs (98 to 102 atoms): 563 to 1,067 s each on 16 vCPUs (AMD EPYC, Intel Xeon).", "r²SCAN response to a field in VASP, with no result, 3 runs: 84 to 105 s each on 16 vCPUs (AMD EPYC, Intel Xeon)."]}